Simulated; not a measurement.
{"formula": "ScZrCoRu", "space_group": "P4mm", "property": "Bader charges", "method": {"name": "r²SCAN, with Bader's analysis of the density", "program": "our DFT code", "known_error": "In our tests on over 100 crystals, our DFT code's and VASP's mean charges of an element differed by 0.01 e in the median, and by about 0.3 e at most, in perchlorates, where our DFT code's match a calculation with all the electrons."}, "notes": ["A Bader charge is not an oxidation state: in a salt it's usually smaller, and in an alloy it also counts how the atoms share the space.", "Our own script averages the atoms' charges, and gives any maximum of the density on a bond between two like atoms of a non-metal or metalloid to those atoms.", "Electrons between the atoms, as in an electride, count as an atom's unless the density has a maximum there.", "The remaining notes are on the crystal's structure and ground state.", "r²SCAN puts the magnetic metals Cr, Fe and Co too low in energy beside many of their compounds, so one that has been made can seem unstable, most of all where that element is among its competing phases.", "r²SCAN can give a metal moments that are too large, or that the real one lacks, and can choose the wrong order."], "structure": {"cell": {"a": 3.21, "c": 6.405}, "sites": [["Sc", "1a", 0, 0, 0], ["Zr", "1a", 0, 0, 0.497], ["Co", "1b", 0.5, 0.5, 0.2531], ["Ru", "1b", 0.5, 0.5, 0.7443]], "relaxed_in": "r²SCAN", "starting_structure": "a calculated one from the Alexandria database"}, "values": {"mean_charges_e": {"Sc": 1.5, "Zr": 1.44, "Co": -1.3, "Ru": -1.65}, "mean_basin_volumes_Å3": {"Sc": 10.6, "Zr": 13.5, "Co": 19.4, "Ru": 22.6}}, "ground_state": {"method": "r²SCAN", "program": "our DFT code", "energy_above_hull_meV_per_atom": 13, "magnetic_order": "ferromagnetic"}, "run_times": {"this_property": ["Our DFT code, r²SCAN single point with Bader charges (4 atoms, 3,600 k-points, spin-polarised): 94 s on 4 vCPUs (AMD EPYC)."]}}